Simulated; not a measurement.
{"formula": "KLiPdF6", "space_group": "P312", "property": "band gap", "method": {"name": "HSE06, without phonons or spin–orbit coupling, but for the values that name the coupling", "program": "dft", "known_error": "We have no test on such crystals, and in our tests on nine compounds of Pd, Pt or Ir without moments, none an oxide, fluoride or chloride, HSE06 missed the measured gap by 0.3 eV on average, either way."}, "notes": ["If this gap lies between the filled and the empty d levels of Pd, excitations within that shell can absorb light far below it.", "HSE06's band edges were sought on its k-mesh, at points where the ground state's bands lie at or near their edges, and where its own levels pointed to a narrower gap. So a place that symmetry doesn't fix is usually taken from those bands, and is only rough.", "Coordinates of k are in the reciprocal axes of the conventional cell."], "structure": {"cell": {"a": 5.183, "c": 5.829}, "sites": [["K", "1a", 0, 0, 0], ["Li", "1d", "1/3", "2/3", 0.5], ["Pd", "1f", "2/3", "1/3", 0.5], ["F", "6l", 0.3709, 0.0174, 0.6845]], "relaxed_in": "r²SCAN", "starting_structure": "a calculated one from the Alexandria database"}, "values": {"band_gap_eV": 4.62, "gap_type": "indirect", "valence_top_at": "M", "conduction_bottom_at": "near k = (0.64, −0.32, 0.23)", "least_direct_gap_eV": 4.66, "least_direct_gap_at": "near k = (0.56, −0.28, 0.15)", "band_gap_with_spin_orbit_eV": 4.56}, "ground_state": {"method": "r²SCAN", "program": "dft", "energy_above_hull_meV_per_atom": 15, "band_gap_eV": 2.82, "magnetic_order": "none"}, "notes_on_the_results": {"notes": ["The gap with spin–orbit coupling is HSE06's, less the 0.06 eV that the coupling takes from the gap in r²SCAN on this structure.", "In r²SCAN the coupling makes the gap direct."]}, "run_times": {"this_property": ["HSE06 single point with band energies (9 atoms, 81 k-points, bands at 6 k-points): 27 s on 16 vCPUs (Intel Xeon).", "r²SCAN+SOC single point with band energies (9 atoms, 81 k-points, with a search for the band edges over many further k-points): 6 s on 16 vCPUs (AMD EPYC).", "Together these used 8.8 vCPU-minutes.", "Of these, the runs added for a study of the band edges with spin–orbit coupling (methods run: r²SCAN+SOC) used 96 vCPU-seconds.", "A calculation may also rest on runs that weren't added for it."]}}